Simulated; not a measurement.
{"formula": "Bi6Ti3TeO18", "space_group": "P1", "property": "point defect", "of": {"defect": "Te on Ti's site", "site": ["Ti", "1a", 0.3586, 0.0377, 0.7761]}, "method": {"name": "r²SCAN supercell at one k-point, searched from several starting structures in PBEsol, relaxed in VASP, given its energies by single points in our DFT code, corrected for its size, and set against HSE06's band edges", "program": "VASP 6.6.1 for the supercells' structures, with our DFT code for their energies, our DFT code for the band edges and the permittivity, and pydefect 0.10.1 for the correction", "known_error": "This sort of defect wasn't checked systematically, but donors' levels deeper than 0.1 eV were 0.4 eV from measured ones on average, and anion vacancies' 0.6 eV; formation energies were 0.5 eV off for Schottky and Frenkel pairs, nearly all in halides, and a like calculation of neutral oxygen vacancies was 0.8 eV off. All those tests but the oxygen vacancies' had VASP's energies for the supercells, and not our DFT code's. The cells weren't relaxed again in our DFT code, which would usually change the energies only slightly."}, "notes": ["Only the nearest neighbours are listed, so longer bonds may be left out. In such a compound of Bi and Ti, HSE06's gap may be too wide as well as too narrow, and the levels' depths err with it. The edges' error also passes into the formation energies of charged states, and of those with a shallow or localised carrier."], "caution": "Some of these results are doubtful; see the notes after them.", "structure": {"cell": {"a": 5.355, "b": 5.39, "c": 13.001, "alpha": 90.06, "beta": 101.88, "gamma": 90.17}, "sites": [["Bi", "1a", 0, 0, 0], ["Bi", "1a", 0.069, 0.4882, 0.2043], ["Bi", "1a", 0.2771, 0.4822, 0.6084], ["Bi", "1a", 0.4698, 0.5054, 0.0008], ["Bi", "1a", 0.6044, -0.0001, 0.2019], ["Bi", "1a", 0.7654, 0.0079, 0.6141], ["Ti", "1a", 0.1909, 0.0474, 0.4177], ["Ti", "1a", 0.3586, 0.0377, 0.7761], ["Ti", "1a", 0.8703, 0.5439, 0.7802], ["Te", "1a", 0.6909, 0.5577, 0.4242], ["O", "1a", 0.0495, 0.0741, 0.2794], ["O", "1a", 0.0679, 0.281, 0.7287], ["O", "1a", 0.1135, 0.7778, 0.7322], ["O", "1a", 0.2752, 0.2644, 0.098], ["O", "1a", 0.287, 0.7645, 0.0971], ["O", "1a", 0.3372, 0.0809, 0.5824], ["O", "1a", 0.3895, 0.3635, 0.4119], ["O", "1a", 0.3886, 0.0427, 0.9122], ["O", "1a", 0.4837, 0.8557, 0.4077], ["O", "1a", 0.5686, 0.3401, 0.7514], ["O", "1a", 0.6441, 0.84, 0.7543], ["O", "1a", 0.6802, 0.5479, 0.2782], ["O", "1a", 0.6973, 0.5858, 0.5755], ["O", "1a", 0.7744, 0.2676, 0.0978], ["O", "1a", 0.7858, 0.7655, 0.0991], ["O", "1a", 0.9228, 0.287, 0.4628], ["O", "1a", 0.9734, 0.5407, 0.9157], ["O", "1a", 0.9861, 0.7785, 0.452]], "relaxed_in": "r²SCAN", "starting_structure": "a guess, made by putting other elements into another crystal's structure, and relaxing or resizing it with learned potentials"}, "values": {"host_band_gap_eV": 3.75, "stable_charges": null, "transition_levels": [{"charges": "+2/+1", "above_valence_band_eV": null, "below_conduction_band_eV": null}], "formation_energy_with_fermi_level_at_valence_band_top_eV": {"+2": -3.85, "+1": null}, "formation_energy_with_fermi_level_in_mid_gap_eV": -0.11, "growth_for_these_energies": {"favours_the_defect": "most", "chemical_potentials_from_elements_at_0_K_eV": {"Te": -0.75, "Ti": -7.39}, "in_equilibrium_with": ["solid Bi₆Te₂O₁₅", "solid Bi₂Ti₄O₁₁ from the Materials Project", "solid Bi₂O₂(TeO₃) from the Materials Project"]}, "opposite_growth": {"chemical_potentials_from_elements_at_0_K_eV": {"Te": -1.62, "Ti": -7.88}, "in_equilibrium_with": ["O₂ gas at 1000 K and 1 bar", "solid Bi₆Te₂O₁₅", "solid Bi₄Ti₃O₁₂ from the Materials Project"], "adds_to_formation_energy_eV": 0.38}}, "ground_state": {"method": "r²SCAN", "program": "our DFT code", "energy_above_hull_meV_per_atom": 0, "magnetic_order": "none"}, "notes_on_the_results": {"notes": ["Charges from +2 to 0 were calculated, in a supercell of 112 atoms whose images lie 10.8 Å apart. There, at one mean-value k-point, away from Γ, VASP relaxed 13 defect structures with PBEsol, and then, with r²SCAN, the best at each charge that the defect held. A relaxation stops, often at its first step in the second functional, once it is predicted to gain under 4 meV more in the first or 8 meV in the second, and that gain is counted. One that runs out of steps may have up to 50 meV left. The size correction (after Kumagai and Oba) uses a static permittivity of 50 to 73 by axis. Of three sites it is on the one that is lowest at a charge of +2, by 0.38 and 0.61 eV in PBEsol. Its other charges were started only there, and on another site its levels may differ.", "Aligned by the mean electrostatic potential, HSE06's valence-band top lies 0.53 eV below r²SCAN's, and its conduction-band bottom 0.39 eV above r²SCAN's, whose gap is 2.83 eV with the supercell's settings. These values leave out spin–orbit coupling, which narrows the ground state's gap by 0.03 eV. Unless it is said below, a deep level stays put while those edges move, so its depth changes by that edge's shift.", "The formation energies and levels are from single points in our DFT code with r²SCAN, at the same k-point, on the structures that VASP relaxed: the perfect cell's and the defect's at charges of +2, +1 and 0. The elements' energies are our DFT code's too, as the chemical potentials are. The structures, the spins, the orbitals that decide which states count and the trapped electron's binding are VASP's. So are r²SCAN's own gap and band edges above.", "The level (+2/+1) isn't settled: at a charge of +1, the search for a trapped electron found only one that has at most a quarter of its orbital on any one atom, and whose depth this method can't give. Such a carrier can still be a small polaron that one atom shares with its neighbours. By r²SCAN or r²SCAN+rVV10, with the self-interaction taken out, most that we examined had over two thirds of their orbital on seven atoms. Whatever that state's energy, the charges +2 and 0 cross 2.60 eV above the valence-band top and 1.14 eV below the conduction-band bottom.", "At a charge of +2, it has 6 O at 1.86 to 1.99 Å, where Ti had 5 O at 1.74 to 2.04 Å. At a charge of 0, it has 4 O at 1.89 to 2.29 Å, where Ti had 5 O at 1.74 to 2.04 Å (of which 1 O is now 2.51 Å away).", "No run was made at a negative charge, since the search stops where PBEsol shows no level of the defect's own for more electrons, so such a state isn't ruled out.", "These further numbers aren't settled. A state at a charge of +1 isn't counted, since a carrier might trap itself more deeply. If it is counted, then by r²SCAN's own states, at +2, +1 and 0, the metastable (+2/+1) lies 0.54 eV below the conduction-band bottom. At a charge of +1 the search for a trapped electron found one that is bound by 0.64 eV, but only 23% of it lies on its leading atom. The distortion that traps the electron costs 1.29 eV, so that its light would peak at 1.82 eV.", "Whether a charge more negative than +1 is stable isn't known, since that turns on an energy that this method can't give.", "These numbers aren't settled, and are only for information. The charges that came out stable are +2 and 0. With the Fermi level at the valence-band top, the formation energy came out at −0.12 eV or less at a charge of +1 and 1.35 eV at 0. A bound isn't a run's energy, but that of the next charge with a weakly bound carrier added. Counted from the valence-band top, the runs put the level (+2/0) at 2.60 eV.", "O₂ is taken as no richer than at 1000 K and 1 bar, and all else is at 0 K. With the Fermi level less than 1.93 eV above the valence-band top its energy is below zero, so it would form until it had pushed the Fermi level back.", "The remaining notes are on the crystal's structure and ground state.", "Without spin–orbit coupling, a wide gap in r²SCAN of an oxide of Bi is typically within about 10% of the measured edge of absorption."]}, "run_times": {"this_property": ["Our DFT code, r²SCAN single point (28 atoms, 30 k-points): 14 s on 16 vCPUs (AMD EPYC).", "Our DFT code, HSE06 single point with band energies (28 atoms, 30 k-points, bands at 5 k-points): 8.2 min on 16 vCPUs (AMD EPYC).", "Our DFT code, r²SCAN single point with band energies (28 atoms, 60 k-points, bands at 4 k-points): 24 s on 16 vCPUs (AMD EPYC).", "Our DFT code, r²SCAN DFPT Γ-point phonons, permittivity and Born charges with their ground state (28 atoms, 40 k-points, further k-points of its own for the field's response): 3.9 min on 16 vCPUs (AMD EPYC).", "Our DFT code, r²SCAN DFPT Γ-point phonons with their ground state (28 atoms, 168 k-points): 23 min on 16 vCPUs (AMD EPYC).", "pydefect, finite-size charge corrections, 16 runs: 2 to 7 s each on 4 vCPUs, summing to 57 s.", "Our DFT code, r²SCAN single point, 4 runs (112 atoms, 1 k-point): from 44 s to 87 s (spin-polarised, charged cell) on 4 vCPUs (Intel Xeon), summing to 4.2 min.", "Its runs, timed or not, include those on the perfect crystal, and any on an element, but not those behind its hull of competing phases."]}}